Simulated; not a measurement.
{"material": "amorphous SiO₂/largely crystalline HfO₂ with an oxide layer of 50% Mg and 50% Ti", "family": "dipole layers between amorphous silica and largely crystalline hafnia", "design": {"dopant": "Mg", "codopant": "Ti", "share": 50}, "added_cations_1e14_per_cm2": {"Mg": 3.63, "Ti": 3.63}, "method": "Learned potentials made this structure. NEP89 quenched the two films, and PET-MAD relaxed them, and then, with every mass set to 25 u, melted the middle of the stack at 5000 K, held it at 3200 K for 4.5 ps, cooled it to 1400 K in 9 ps and then to 100 K, and relaxed it. r²SCAN at 500 eV (PAW, Γ point, dipole correction) then relaxed it for up to 12 steps, towards 0.12 eV/Å. Atoms tagged 0 stayed where the potentials put them, and those tagged 2 moved as one body. The undoped stacks' and crystalline oxides' values were calculated beforehand in the DFT code, with the same PAW files. A threshold shift is the vacuum step of a blank, which is the same stack with a layer of HfO₂, less this stack's.", "check_against_measurements": "This method missed its check: for six elements, differences between mean shifts were 0.32 V off, where 0.25 was allowed and predicting no change gives 0.44. That supports a large change's direction, and not its size. The other quantities are unchecked. Measured with Ti alone, in other stacks: about +0.25 V for 1 nm of its oxide (Maeng et al., Applied Physics Letters 96, 082905, 2010).", "limits": "There is no silicon channel, gate metal or fixed charge, and the layer was put at the interface by hand. The potentials have no explicit long-range electrostatics. PET-MAD's energies favour large dipoles more than r²SCAN's do, so it probably exaggerates differences between layers. The slab's free faces can set its gap. The melt's height is fixed by an assumed volume for each oxide, which the added thickness mostly repeats.", "note": "This is one small glass. Its step scatters from glass to glass by 0.6 to 1.2 V, depending on the layer, so only the mean of many is a prediction. A state's shares are as the DFT code divides it among the atoms, and another division would give other shares.", "zero_of_the_shifts": "The blank only adds HfO₂ to HfO₂, which should shift nothing, yet its vacuum step lies 0.26 ± 0.05 V from that of the stack with no layer, for an unknown cause. So the zero of these shifts is unsure by about that much, and those from the blank were mostly more negative than the measured ones. This layer's mean shift is negative from the blank and positive from the stack with no layer, so the calculation doesn't show which way it moves a threshold.", "threshold_shift_of_all_cells_V": {"mean": -0.203, "standard_error": 0.084, "cells": 128, "mean_from_the_stack_with_no_layer": 0.062}, "r2SCAN": {"vacuum_step_hafnia_less_silica_eV": -2.024, "slab_gap_eV": 0.229, "highest_filled_state_shares": {"O": 0.21, "Si": 0.0, "Hf": 0.1, "Ti": 0.68, "Mg": 0.01}, "lowest_empty_state_shares": {"O": 0.22, "Si": 0.01, "Hf": 0.05, "Ti": 0.71, "Mg": 0.0}, "threshold_shift_V": 0.44, "largest_force_left_eV_per_angstrom": 0.091, "dopants": {"Mg": {"effective_coordination_number": 4.66, "oxygen_bond_angstrom": 2.072, "share_of_its_oxygens_on_Si": 0.41, "share_of_its_oxygens_on_Hf": 0.59}, "Ti": {"effective_coordination_number": 4.38, "oxygen_bond_angstrom": 1.921, "share_of_its_oxygens_on_Si": 0.41, "share_of_its_oxygens_on_Hf": 0.41}}, "Si_O_Si_bridges": 40, "oxygens_on_one_Si": 17, "O_O_bonds": 1}, "structure_from_the_learned_potentials": {"cell_angstrom": [10.5, 10.5, 28.0], "elements": "O O Si O O O O Si O O O Si O O O Si O Si Si O O O O O O O Si O Si Si O O O Si O O Si O Si O Si O O O O Si O O Si O Si O O O O Si O O Si O O Si Si O O Si Si O Si Si O O O Hf O Hf O Hf Hf Hf Hf Hf O O O O O Hf O O O O O O O Hf O Hf O Hf O Hf O O Hf O Hf O Hf O O O Hf O O O O Hf O O O O O Hf O Hf Hf O O O Hf O Hf O O O O Hf O Hf O O O O Ti O Mg O O Mg Mg Ti O Ti O O Ti O O O O Mg O O", "tags": "01110110011110011111010011011001010100000110011000001100011110110000110111122212122222121112121122212221112212111122212212121121121111112222212111111111111111111111", "positions_angstrom": [[8.967, 6.445, 8.179], [1.304, 1.107, 11.144], [4.582, 2.674, 12.733], [5.092, 6.619, 9.814], [9.405, 0.626, 8.065], [0.053, 9.186, 12.386], [9.179, 4.677, 10.227], [9.169, 3.607, 6.31], [5.308, 5.463, 5.351], [5.705, 7.211, 12.256], [6.924, 0.798, 10.453], [9.544, 8.193, 11.489], [3.113, 7.643, 11.569], [7.286, 8.563, 7.943], [1.901, 3.538, 7.592], [2.038, 1.005, 12.549], [8.357, 0.578, 12.739], [1.981, 4.31, 8.97], [0.39, 1.859, 10.007], [2.775, 9.578, 9.742], [4.008, 9.13, 7.432], [3.538, 4.747, 9.206], [6.119, 5.39, 7.784], [0.86, 5.498, 8.852], [4.886, 9.835, 11.145], [6.911, 5.228, 11.334], [3.455, 10.267, 8.427], [9.287, 4.566, 12.769], [3.401, 9.12, 11.188], [6.698, 5.622, 6.232], [3.082, 10.198, 5.27], [0.151, 1.345, 8.43], [2.336, 0.606, 7.603], [8.064, 1.438, 11.419], [7.866, 4.524, 5.885], [5.621, 1.824, 13.67], [9.377, 0.523, 6.438], [7.292, 7.122, 5.876], [1.704, 3.716, 5.989], [3.676, 7.601, 5.136], [1.979, 0.696, 6.008], [2.727, 10.019, 12.506], [8.268, 8.269, 12.515], [3.804, 6.419, 7.316], [4.608, 0.813, 8.95], [7.502, 3.493, 17.591], [7.579, 2.927, 11.81], [8.884, 2.026, 5.986], [8.414, 7.812, 8.853], [9.402, 3.874, 7.895], [4.685, 5.792, 8.507], [0.396, 0.261, 5.861], [1.262, 3.239, 9.987], [4.582, 4.248, 12.996], [2.661, 4.949, 5.426], [9.754, 5.168, 8.8], [0.123, 4.007, 5.628], [1.6, 5.383, 12.958], [8.235, 4.355, 11.486], [1.93, 2.013, 16.695], [7.509, 7.38, 10.138], [7.172, 8.71, 6.309], [0.024, 5.678, 12.858], [4.695, 2.042, 11.24], [8.358, 9.813, 5.94], [4.127, 9.036, 5.815], [3.829, 6.07, 5.733], [2.122, 2.226, 5.432], [6.309, 6.653, 10.878], [5.302, 0.749, 10.437], [5.762, 9.239, 5.643], [9.526, 8.575, 9.871], [10.265, 6.03, 14.48], [8.558, 9.594, 14.008], [5.887, 7.755, 17.762], [3.75, 9.542, 21.329], [0.249, 5.661, 22.809], [1.998, 1.706, 22.433], [6.11, 1.604, 15.563], [7.246, 4.298, 21.339], [5.246, 6.015, 18.623], [1.999, 6.958, 22.437], [8.989, 5.708, 20.858], [7.251, 8.106, 22.864], [8.986, 0.458, 20.846], [0.248, 8.104, 22.86], [3.835, 9.866, 19.197], [0.248, 4.295, 21.335], [9.189, 9.961, 17.227], [2.041, 7.757, 14.29], [6.161, 2.458, 17.961], [5.501, 8.428, 21.048], [1.872, 4.356, 17.58], [1.997, 5.707, 20.854], [7.248, 10.176, 19.016], [0.196, 8.519, 17.369], [7.246, 2.853, 22.862], [7.248, 9.544, 21.329], [8.995, 3.182, 21.046], [9.079, 5.96, 18.716], [8.998, 8.428, 21.045], [0.247, 9.543, 21.331], [7.243, 0.411, 22.804], [0.062, 4.565, 19.188], [7.264, 9.046, 16.958], [0.29, 9.76, 19.182], [8.994, 1.707, 22.432], [5.497, 3.181, 21.048], [2.067, 0.471, 18.657], [5.5, 5.71, 20.856], [4.38, 2.631, 15.765], [4.55, 6.583, 14.543], [0.154, 3.271, 17.498], [3.638, 1.836, 18.724], [3.75, 0.408, 22.802], [2.0, 3.178, 21.043], [0.249, 2.851, 22.855], [9.18, 0.604, 18.818], [5.496, 0.458, 20.844], [3.749, 8.103, 22.86], [8.961, 4.648, 17.108], [1.999, 8.428, 21.045], [8.671, 7.538, 17.545], [5.5, 6.957, 22.442], [1.26, 6.776, 16.689], [3.65, 3.408, 17.45], [5.496, 1.704, 22.432], [3.506, 7.085, 18.524], [5.005, 4.928, 17.005], [0.24, 0.41, 22.802], [5.402, 0.755, 18.799], [5.431, 10.375, 16.952], [1.909, 5.956, 18.764], [6.977, 5.453, 14.46], [10.3, 9.1, 15.074], [8.685, 2.43, 18.078], [7.245, 5.661, 22.82], [8.997, 6.958, 22.441], [3.745, 2.85, 22.862], [3.748, 4.295, 21.336], [1.995, 0.456, 20.849], [3.774, 4.605, 19.242], [3.748, 5.66, 22.811], [7.533, 0.174, 15.438], [1.16, 9.247, 13.829], [0.105, 3.248, 15.387], [3.995, 8.722, 17.564], [2.023, 9.507, 17.253], [2.957, 2.248, 13.117], [8.708, 4.602, 14.976], [4.998, 4.653, 14.968], [1.6, 6.089, 14.994], [7.201, 4.725, 18.843], [1.788, 2.673, 14.993], [9.424, 1.764, 10.62], [1.187, 0.835, 13.953], [6.218, 6.98, 14.037], [2.554, 4.399, 15.169], [7.214, 8.275, 15.047], [0.268, 7.149, 18.965], [7.301, 3.232, 15.937], [3.613, 6.122, 12.614], [10.215, 6.732, 11.682], [0.447, 1.743, 18.786]]}, "structure_after_r2SCAN": {"cell_angstrom": [10.5, 10.5, 28.0], "elements": "O O Si O O O O Si O O O Si O O O Si O Si Si O O O O O O O Si O Si Si O O O Si O O Si O Si O Si O O O O Si O O Si O Si O O O O Si O O Si O O Si Si O O Si Si O Si Si O O O Hf O Hf O Hf Hf Hf Hf Hf O O O O O Hf O O O O O O O Hf O Hf O Hf O Hf O O Hf O Hf O Hf O O O Hf O O O O Hf O O O O O Hf O Hf Hf O O O Hf O Hf O O O O Hf O Hf O O O O Ti O Mg O O Mg Mg Ti O Ti O O Ti O O O O Mg O O", "tags": "01110110011110011111010011011001010100000110011000001100011110110000110111122212122222121112121122212221112212111122212212121121121111112222212111111111111111111111", "positions_angstrom": [[8.967, 6.445, 8.179], [1.176, 1.043, 11.066], [4.299, 2.88, 12.532], [5.04, 6.782, 9.701], [9.405, 0.626, 8.065], [0.199, 9.166, 12.191], [9.074, 4.718, 10.186], [9.169, 3.607, 6.31], [5.308, 5.463, 5.351], [5.775, 7.539, 12.116], [6.868, 0.806, 10.482], [9.498, 8.353, 11.413], [3.09, 7.696, 11.578], [7.286, 8.563, 7.943], [1.901, 3.538, 7.592], [1.886, 1.023, 12.496], [8.347, 0.877, 12.78], [1.984, 4.309, 8.973], [0.323, 1.888, 9.982], [2.769, 9.588, 9.733], [4.008, 9.13, 7.432], [3.547, 4.746, 9.204], [6.119, 5.39, 7.784], [0.86, 5.498, 8.852], [4.806, 9.959, 11.208], [6.684, 5.301, 11.198], [3.455, 10.267, 8.427], [8.976, 4.64, 12.698], [3.349, 9.184, 11.216], [6.698, 5.622, 6.232], [3.082, 10.198, 5.27], [0.129, 1.377, 8.4], [2.336, 0.606, 7.603], [7.993, 1.557, 11.377], [7.866, 4.524, 5.885], [5.317, 2.135, 13.555], [9.377, 0.523, 6.438], [7.292, 7.122, 5.876], [1.704, 3.716, 5.989], [3.676, 7.601, 5.136], [1.979, 0.696, 6.008], [2.672, 10.086, 12.504], [8.245, 8.694, 12.383], [3.804, 6.419, 7.316], [4.608, 0.813, 8.95], [6.985, 3.718, 17.324], [7.37, 3.014, 11.613], [8.884, 2.026, 5.986], [8.414, 7.812, 8.853], [9.402, 3.874, 7.895], [4.685, 5.792, 8.507], [0.396, 0.261, 5.861], [1.246, 3.24, 9.974], [4.248, 4.453, 12.801], [2.661, 4.949, 5.426], [9.754, 5.168, 8.8], [0.123, 4.007, 5.628], [1.218, 5.364, 12.95], [8.02, 4.445, 11.368], [1.253, 2.083, 16.694], [7.518, 7.406, 10.127], [7.172, 8.71, 6.309], [-0.327, 5.781, 12.828], [4.6, 2.188, 11.093], [8.358, 9.813, 5.94], [4.127, 9.036, 5.815], [3.829, 6.07, 5.733], [2.122, 2.226, 5.432], [6.222, 6.789, 10.797], [5.246, 0.829, 10.45], [5.762, 9.239, 5.643], [9.516, 8.647, 9.774], [9.837, 6.225, 14.371], [8.29, 9.845, 14.007], [5.389, 7.899, 17.534], [3.185, 9.824, 21.07], [-0.317, 5.943, 22.55], [1.432, 1.988, 22.173], [5.574, 1.771, 15.445], [6.68, 4.58, 21.08], [4.706, 6.174, 18.35], [1.433, 7.24, 22.178], [8.423, 5.991, 20.598], [6.685, 8.388, 22.604], [8.42, 0.74, 20.586], [-0.318, 8.386, 22.6], [3.262, 10.1, 18.97], [-0.318, 4.577, 21.075], [8.662, 10.2, 16.924], [1.77, 7.701, 14.276], [5.685, 2.588, 17.679], [4.935, 8.71, 20.789], [1.299, 4.598, 17.32], [1.432, 5.99, 20.594], [6.706, 10.369, 18.814], [-0.311, 8.738, 17.157], [6.68, 3.135, 22.602], [6.682, 9.826, 21.07], [8.429, 3.464, 20.786], [8.565, 6.178, 18.469], [8.432, 8.71, 20.786], [-0.319, 9.825, 21.071], [6.677, 0.693, 22.544], [-0.467, 4.794, 18.955], [6.733, 9.235, 16.782], [-0.284, 9.998, 18.935], [8.428, 1.99, 22.172], [4.931, 3.464, 20.788], [1.498, 0.8, 18.335], [4.934, 5.992, 20.596], [3.648, 2.388, 15.6], [4.34, 6.807, 14.353], [-0.338, 3.426, 17.258], [3.132, 2.091, 18.494], [3.184, 0.69, 22.543], [1.434, 3.461, 20.783], [-0.317, 3.134, 22.595], [8.634, 0.822, 18.545], [4.93, 0.741, 20.584], [3.183, 8.385, 22.6], [8.398, 4.856, 16.876], [1.433, 8.711, 20.786], [8.148, 7.784, 17.39], [4.934, 7.239, 22.182], [0.704, 7.005, 16.616], [3.062, 3.63, 17.083], [4.93, 1.986, 22.173], [3.005, 7.285, 18.247], [4.609, 5.017, 16.771], [-0.326, 0.693, 22.542], [4.812, 0.965, 18.543], [4.881, 10.482, 16.766], [1.36, 6.208, 18.482], [6.717, 5.633, 14.231], [10.006, 9.219, 14.923], [8.161, 2.615, 17.744], [6.679, 5.944, 22.56], [8.431, 7.241, 22.182], [3.179, 3.133, 22.602], [3.183, 4.577, 21.077], [1.43, 0.738, 20.59], [3.194, 4.842, 18.982], [3.182, 5.943, 22.552], [6.948, 0.36, 15.243], [1.021, 9.282, 13.782], [-0.193, 3.579, 15.211], [3.443, 8.95, 17.337], [1.499, 9.716, 17.034], [2.721, 2.374, 12.88], [8.398, 4.753, 14.785], [4.818, 4.901, 14.74], [1.198, 6.076, 15.004], [6.676, 4.88, 18.648], [1.588, 2.841, 14.846], [9.335, 1.868, 10.541], [1.044, 0.836, 13.874], [5.996, 7.191, 13.886], [2.465, 4.651, 15.11], [6.968, 8.451, 14.915], [-0.289, 7.379, 18.823], [6.696, 3.486, 15.687], [3.106, 6.208, 12.754], [9.908, 6.802, 11.619], [-0.17, 1.978, 18.712]]}, "run_times": ["melt and quench of 2 cells with the learned potential PET-MAD, 64 runs (164 atoms): 3,174 to 5,339 s each on 4 vCPUs (AMD EPYC, Intel Xeon).", "r²SCAN relaxation, 128 runs (164 atoms): 105 to 850 s each on 16 vCPUs (AMD EPYC, Intel Xeon).", "HSE06 single point, 4 runs (164 atoms): 424 to 1,184 s each on 16 vCPUs (AMD EPYC, Intel Xeon)."]}